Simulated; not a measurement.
{"formula": "CaIn2N2", "space_group": "R-3m", "property": "Bader charges", "method": {"name": "r²SCAN, with Bader's analysis of the density", "program": "our DFT code", "known_error": "In our tests on over 100 crystals, our DFT code's and VASP's mean charges of an element differed by 0.01 e in the median, and by about 0.3 e at most, in perchlorates, where our DFT code's match a calculation with all the electrons."}, "notes": ["A Bader charge is not an oxidation state: in a salt it's usually smaller, and in an alloy it also counts how the atoms share the space.", "Our own script averages the atoms' charges, and gives any maximum of the density on a bond between two like atoms of a non-metal or metalloid to those atoms.", "Electrons between the atoms, as in an electride, count as an atom's unless the density has a maximum there."], "caution": "The crystal's structure or ground state is in some doubt; see the notes after the results.", "values": {"mean_charges_e": {"Ca": 1.47, "In": 0.94, "N": -1.67}, "mean_basin_volumes_Å3": {"Ca": 11.6, "In": 18.5, "N": 15.1}}, "structure": {"cell": {"a": 3.411, "c": 23.453}, "sites": [["Ca", "3a", 0, 0, 0], ["In", "6c", 0, 0, 0.2218], ["N", "6c", 0, 0, 0.3983]], "relaxed_in": "r²SCAN", "starting_structure": "a calculated one from the Materials Project"}, "ground_state": {"method": "r²SCAN", "program": "our DFT code", "energy_above_hull_meV_per_atom": 81, "magnetic_order": "none"}, "notes_on_the_results": {"notes": ["The remaining notes are on the crystal's structure and ground state.", "The crystal lies 81 meV per atom above another structure of this formula, one from our own calculations in space group R-3m too but with its atoms arranged differently.", "The ground state's bands, in r²SCAN, touch or overlap only slightly, and that functional can close a real gap."]}, "run_times": {"this_property": ["Our DFT code, r²SCAN single point with Bader charges (5 atoms, 578 k-points): 8 s on 4 vCPUs (AMD EPYC)."]}}